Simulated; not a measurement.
{"material": "amorphous SiO₂/largely crystalline HfO₂ with an oxide layer of 75% Ti and 25% Te", "family": "dipole layers between amorphous silica and largely crystalline hafnia", "design": {"dopant": "Ti", "codopant": "Te", "share": 25}, "added_cations_1e14_per_cm2": {"Te": 1.81, "Ti": 5.44}, "method": "Learned potentials made this structure. NEP89 quenched the two films, and PET-MAD relaxed them, and then, with every mass set to 25 u, melted the middle of the stack at 5000 K, held it at 3200 K for 4.5 ps, cooled it to 1400 K in 9 ps and then to 100 K, and relaxed it. r²SCAN at 500 eV (PAW, Γ point, dipole correction) then relaxed it for up to 12 steps, towards 0.12 eV/Å. Atoms tagged 0 stayed where the potentials put them, and those tagged 2 moved as one body. The undoped stacks' and crystalline oxides' values were calculated beforehand in the DFT code, with the same PAW files. A threshold shift is the vacuum step of a blank, which is the same stack with a layer of HfO₂, less this stack's.", "check_against_measurements": "This method missed its check: for six elements, differences between mean shifts were 0.32 V off, where 0.25 was allowed and predicting no change gives 0.44. That supports a large change's direction, and not its size. The other quantities are unchecked. No measured shift was compared for Te. Measured with Ti alone, in other stacks: about +0.25 V for 1 nm of its oxide (Maeng et al., Applied Physics Letters 96, 082905, 2010).", "limits": "There is no silicon channel, gate metal or fixed charge, and the layer was put at the interface by hand. The potentials have no explicit long-range electrostatics. PET-MAD's energies favour large dipoles more than r²SCAN's do, so it probably exaggerates differences between layers. The slab's free faces can set its gap. The melt's height is fixed by an assumed volume for each oxide, which the added thickness mostly repeats.", "note": "This is one small glass. Its step scatters from glass to glass by 0.6 to 1.2 V, depending on the layer, so only the mean of many is a prediction. A state's shares are as the DFT code divides it among the atoms, and another division would give other shares.", "zero_of_the_shifts": "The blank only adds HfO₂ to HfO₂, which should shift nothing, yet its vacuum step lies 0.26 ± 0.05 V from that of the stack with no layer, for an unknown cause. So the zero of these shifts is unsure by about that much, and those from the blank were mostly more negative than the measured ones.", "threshold_shift_of_all_cells_V": {"mean": -0.373, "standard_error": 0.063, "cells": 126, "mean_from_the_stack_with_no_layer": -0.104}, "r2SCAN": {"vacuum_step_hafnia_less_silica_eV": -1.67, "slab_gap_eV": 2.872, "highest_filled_state_shares": {"Si": 0.03, "O": 0.93, "Hf": 0.0, "Ti": 0.04, "Te": 0.0}, "lowest_empty_state_shares": {"Si": 0.0, "O": 0.19, "Hf": 0.04, "Ti": 0.74, "Te": 0.03}, "threshold_shift_V": -0.125, "largest_force_left_eV_per_angstrom": 0.107, "dopants": {"Te": {"effective_coordination_number": 2.99, "oxygen_bond_angstrom": 1.861, "share_of_its_oxygens_on_Si": 0.0, "share_of_its_oxygens_on_Hf": 0.33}, "Ti": {"effective_coordination_number": 4.88, "oxygen_bond_angstrom": 1.908, "share_of_its_oxygens_on_Si": 0.2, "share_of_its_oxygens_on_Hf": 0.56}}, "Si_O_Si_bridges": 45, "oxygens_on_one_Si": 6, "O_O_bonds": 0}, "structure_from_the_learned_potentials": {"cell_angstrom": [10.5, 10.5, 29.0], "elements": "Si O O Si O O Si O O O O O O O O O O O Si Si O Si O O O O Si Si O O Si O O Si Si O Si O Si Si O O O O Si Si O O O O O O O Si Si O O O Si Si Si O O Si O O O Si O O O Si O O O O Hf O O O O Hf O O O O Hf O O O O O O Hf O Hf O O Hf O O O O Hf Hf Hf Hf Hf O Hf Hf Hf Hf O Hf Hf Hf O Hf O O O O Hf O Hf O O O O O O O O O O Hf O O Hf O Hf O O O O Ti Ti Ti O O O Ti O O O Te Ti O O O O O O O Ti O Te", "tags": "001001101000110110010000100110111011001001111000011011011100100101110101111211211112112222121222212212221121211121221122111221112212122211222112111111111111111111111111", "positions_angstrom": [[9.808, 4.388, 5.997], [6.827, 3.411, 7.791], [10.03, 6.635, 12.123], [0.954, 9.727, 6.444], [6.502, 7.398, 5.448], [4.877, 6.844, 9.911], [2.884, 4.422, 9.057], [2.878, 5.903, 8.353], [8.672, 7.414, 9.776], [0.759, 0.532, 5.459], [5.803, 4.938, 6.0], [9.678, 7.114, 7.452], [4.873, 8.096, 12.533], [5.225, 9.304, 10.152], [9.866, 4.404, 7.612], [2.9, 8.306, 9.041], [7.585, 1.504, 11.464], [4.779, 7.23, 7.285], [6.358, 0.833, 6.432], [5.478, 7.92, 11.021], [8.28, 4.0, 5.603], [10.03, 7.358, 5.889], [0.396, 3.266, 5.504], [7.738, 0.859, 7.331], [6.193, 4.494, 10.355], [0.888, 8.255, 5.763], [6.811, 3.658, 6.194], [10.038, 6.925, 10.53], [2.69, 9.692, 11.152], [4.859, 0.7, 7.148], [10.434, 4.111, 9.08], [2.598, 7.064, 11.372], [5.92, 8.686, 16.624], [3.263, 0.778, 7.583], [5.821, 3.492, 9.083], [2.905, 4.515, 10.664], [3.914, 7.117, 8.628], [10.159, 9.804, 7.466], [5.998, 1.765, 11.319], [6.037, 6.415, 6.644], [4.265, 3.652, 8.61], [9.979, 1.624, 12.078], [5.877, 2.019, 9.727], [1.482, 3.642, 8.807], [2.951, 5.577, 11.868], [0.844, 1.93, 6.309], [7.196, 6.24, 7.802], [6.655, 10.052, 5.451], [10.175, 5.834, 5.322], [1.313, 2.482, 13.917], [0.023, 5.526, 9.871], [2.39, 1.992, 6.872], [0.548, 8.187, 10.285], [4.018, 10.376, 10.47], [7.415, 8.677, 5.846], [6.861, 7.278, 11.56], [9.486, 3.105, 9.971], [3.414, 0.734, 9.213], [9.21, 0.554, 7.978], [8.287, 7.394, 8.22], [9.051, 1.713, 10.746], [6.299, 2.237, 5.588], [8.869, 8.301, 5.201], [2.134, 8.319, 10.484], [10.222, 1.77, 7.509], [6.858, 5.143, 13.097], [4.775, 0.743, 11.639], [5.825, 4.537, 11.979], [7.6, 8.695, 7.488], [9.144, 0.558, 9.598], [2.43, 9.941, 7.112], [0.263, 5.718, 13.28], [6.13, 0.14, 20.157], [6.863, 0.62, 15.64], [5.236, 5.796, 17.912], [6.21, 9.015, 23.788], [6.226, 4.074, 18.154], [2.726, 5.844, 20.016], [2.712, 9.018, 23.79], [9.784, 5.316, 20.112], [4.243, 8.164, 18.415], [4.254, 7.01, 16.509], [8.235, 2.431, 17.7], [4.456, 6.612, 21.785], [6.564, 3.862, 16.138], [3.195, 2.946, 15.91], [4.455, 2.615, 23.361], [9.708, 6.576, 23.746], [0.958, 9.337, 21.976], [2.708, 3.763, 23.799], [10.307, 8.656, 16.485], [6.206, 1.322, 23.732], [8.427, 7.573, 17.828], [2.709, 10.452, 22.256], [0.95, 1.367, 21.776], [6.21, 10.453, 22.259], [4.454, 1.362, 21.776], [9.689, 0.117, 20.135], [9.71, 10.457, 22.262], [9.71, 9.02, 23.794], [9.63, 7.887, 20.02], [4.459, 9.335, 21.97], [7.959, 1.366, 21.78], [4.46, 7.869, 23.366], [0.795, 1.427, 19.572], [7.963, 1.351, 19.57], [0.956, 2.615, 23.366], [9.704, 4.068, 18.264], [6.203, 3.763, 23.789], [0.863, 6.697, 19.617], [9.58, 9.186, 18.471], [7.984, 6.66, 19.643], [7.961, 7.869, 23.367], [6.356, 2.614, 19.587], [6.206, 5.203, 22.265], [2.707, 5.204, 22.272], [4.638, 6.669, 19.681], [7.073, 8.822, 14.044], [0.959, 7.871, 23.371], [9.706, 1.324, 23.737], [2.687, 0.765, 20.017], [8.056, 2.838, 14.22], [2.174, 0.405, 15.65], [9.708, 5.206, 22.273], [7.962, 6.615, 21.784], [1.605, 9.365, 16.859], [7.937, 5.042, 18.396], [0.204, 5.863, 17.832], [7.959, 4.089, 21.979], [7.962, 9.338, 21.974], [4.799, 0.287, 18.052], [2.709, 6.576, 23.742], [2.856, 8.221, 15.942], [2.704, 1.321, 23.727], [0.958, 4.09, 21.984], [6.212, 6.573, 23.737], [9.562, 6.676, 16.228], [9.621, 2.63, 19.76], [4.454, 4.086, 21.974], [7.956, 2.617, 23.366], [9.706, 3.766, 23.798], [4.567, 1.474, 19.62], [4.162, 3.243, 18.51], [0.954, 6.618, 21.788], [6.361, 7.959, 19.732], [1.205, 3.157, 18.291], [5.891, 9.384, 18.485], [9.944, 2.497, 13.681], [2.758, 3.837, 17.448], [4.481, 5.375, 12.385], [1.803, 5.264, 12.949], [5.17, 6.789, 14.8], [8.12, 1.924, 15.864], [7.91, 6.445, 15.042], [6.189, 5.372, 20.177], [7.784, 10.2, 18.314], [5.778, 9.713, 15.028], [7.717, 4.627, 14.92], [9.706, 1.42, 15.289], [9.216, 4.497, 16.161], [0.258, 6.523, 14.661], [5.606, 2.97, 12.328], [2.891, 5.493, 16.919], [1.28, 8.395, 18.666], [9.893, 4.336, 13.395], [6.331, 7.138, 13.404], [0.487, 0.296, 17.989], [2.866, 1.708, 14.545]]}, "structure_after_r2SCAN": {"cell_angstrom": [10.5, 10.5, 29.0], "elements": "Si O O Si O O Si O O O O O O O O O O O Si Si O Si O O O O Si Si O O Si O O Si Si O Si O Si Si O O O O Si Si O O O O O O O Si Si O O O Si Si Si O O Si O O O Si O O O Si O O O O Hf O O O O Hf O O O O Hf O O O O O O Hf O Hf O O Hf O O O O Hf Hf Hf Hf Hf O Hf Hf Hf Hf O Hf Hf Hf O Hf O O O O Hf O Hf O O O O O O O O O O Hf O O Hf O Hf O O O O Ti Ti Ti O O O Ti O O O Te Ti O O O O O O O Ti O Te", "tags": "001001101000110110010000100110111011001001111000011011011100100101110101111211211112112222121222212212221121211121221122111221112212122211222112111111111111111111111111", "positions_angstrom": [[9.808, 4.388, 5.997], [6.827, 3.411, 7.791], [10.059, 6.717, 12.066], [0.954, 9.727, 6.444], [6.502, 7.398, 5.448], [4.9, 6.918, 9.908], [2.882, 4.417, 9.04], [2.878, 5.903, 8.353], [8.697, 7.418, 9.757], [0.759, 0.532, 5.459], [5.803, 4.938, 6.0], [9.678, 7.114, 7.452], [4.944, 8.217, 12.476], [5.234, 9.409, 10.075], [9.866, 4.404, 7.612], [2.917, 8.323, 9.018], [7.589, 1.522, 11.456], [4.779, 7.23, 7.285], [6.358, 0.833, 6.432], [5.507, 8.045, 10.961], [8.28, 4.0, 5.603], [10.03, 7.358, 5.889], [0.396, 3.266, 5.504], [7.738, 0.859, 7.331], [6.182, 4.544, 10.298], [0.888, 8.255, 5.763], [6.811, 3.658, 6.194], [10.079, 6.959, 10.474], [2.709, 9.728, 11.131], [4.859, 0.7, 7.148], [10.441, 4.119, 9.076], [2.61, 7.104, 11.351], [5.93, 8.943, 16.334], [3.263, 0.778, 7.583], [5.819, 3.508, 9.064], [2.923, 4.531, 10.641], [3.914, 7.117, 8.628], [10.159, 9.804, 7.466], [6.01, 1.813, 11.312], [6.037, 6.415, 6.644], [4.265, 3.652, 8.61], [10.0, 1.639, 12.048], [5.882, 2.045, 9.724], [1.483, 3.632, 8.806], [2.959, 5.611, 11.824], [0.844, 1.93, 6.309], [7.196, 6.24, 7.802], [6.655, 10.052, 5.451], [10.175, 5.834, 5.322], [1.267, 2.677, 13.903], [0.059, 5.54, 9.853], [2.39, 1.992, 6.872], [0.576, 8.223, 10.216], [4.019, 10.443, 10.454], [7.415, 8.677, 5.846], [6.949, 7.502, 11.45], [9.478, 3.124, 9.962], [3.39, 0.797, 9.213], [9.21, 0.554, 7.978], [8.287, 7.394, 8.22], [9.053, 1.725, 10.731], [6.299, 2.237, 5.588], [8.869, 8.301, 5.201], [2.154, 8.359, 10.455], [10.222, 1.77, 7.509], [6.927, 5.283, 12.899], [4.775, 0.799, 11.644], [5.824, 4.609, 11.913], [7.6, 8.695, 7.488], [9.143, 0.561, 9.598], [2.43, 9.941, 7.112], [0.3, 5.818, 13.212], [6.191, 0.393, 19.859], [6.62, 0.923, 15.342], [5.317, 6.008, 17.624], [6.277, 9.29, 23.498], [6.344, 4.289, 17.874], [2.796, 6.085, 19.743], [2.779, 9.293, 23.5], [9.845, 5.584, 19.835], [4.298, 8.399, 18.146], [4.325, 7.225, 16.24], [8.174, 2.721, 17.484], [4.524, 6.888, 21.496], [6.751, 4.021, 15.844], [3.348, 3.253, 15.575], [4.522, 2.89, 23.072], [9.775, 6.852, 23.457], [1.026, 9.612, 21.687], [2.776, 4.038, 23.51], [10.434, 8.892, 16.221], [6.273, 1.597, 23.443], [8.478, 7.859, 17.534], [2.776, 10.727, 21.967], [1.018, 1.642, 21.487], [6.278, 10.728, 21.97], [4.522, 1.637, 21.486], [9.758, 0.383, 19.832], [9.777, 10.732, 21.973], [9.777, 9.295, 23.505], [9.706, 8.161, 19.707], [4.527, 9.61, 21.681], [8.026, 1.641, 21.491], [4.527, 8.144, 23.077], [0.869, 1.688, 19.27], [8.013, 1.603, 19.299], [1.023, 2.89, 23.077], [9.779, 4.335, 18.016], [6.27, 4.038, 23.5], [0.943, 6.968, 19.343], [9.644, 9.474, 18.169], [8.05, 6.936, 19.356], [8.028, 8.144, 23.078], [6.405, 2.879, 19.354], [6.274, 5.478, 21.976], [2.774, 5.479, 21.982], [4.711, 6.89, 19.39], [7.171, 9.076, 13.882], [1.026, 8.146, 23.082], [9.774, 1.599, 23.448], [2.751, 1.033, 19.739], [8.039, 2.968, 13.96], [2.386, 0.68, 15.49], [9.776, 5.482, 21.983], [8.029, 6.89, 21.495], [1.737, 9.587, 16.614], [8.011, 5.327, 18.104], [0.278, 6.132, 17.584], [8.026, 4.364, 21.69], [8.03, 9.613, 21.685], [4.812, 0.52, 17.789], [2.776, 6.851, 23.453], [2.979, 8.481, 15.624], [2.772, 1.596, 23.438], [1.025, 4.365, 21.695], [6.279, 6.848, 23.448], [9.641, 6.949, 16.008], [9.685, 2.881, 19.462], [4.521, 4.361, 21.685], [8.024, 2.892, 23.077], [9.773, 4.041, 23.509], [4.628, 1.738, 19.336], [4.249, 3.478, 18.194], [1.022, 6.893, 21.499], [6.419, 8.214, 19.438], [1.279, 3.404, 17.993], [5.922, 9.624, 18.195], [9.917, 2.567, 13.62], [2.839, 4.068, 17.146], [4.475, 5.408, 12.36], [1.791, 5.254, 12.867], [5.347, 6.932, 14.623], [7.922, 2.159, 15.666], [8.076, 6.664, 14.675], [6.276, 5.633, 19.894], [7.853, 10.486, 18.0], [5.731, 9.888, 14.699], [7.965, 4.804, 14.604], [9.57, 1.592, 15.194], [9.32, 4.757, 15.953], [0.414, 6.711, 14.525], [5.626, 3.043, 12.297], [2.938, 5.741, 16.678], [1.411, 8.64, 18.399], [9.821, 4.507, 13.395], [6.57, 7.303, 13.286], [0.587, 0.54, 17.699], [2.919, 1.967, 14.294]]}, "run_times": ["melt and quench of 2 cells with the learned potential PET-MAD, 64 runs (168 atoms): 2,744 to 5,994 s each on 4 vCPUs (AMD EPYC, Intel Xeon).", "r²SCAN relaxation, 128 runs (168 atoms): 97 to 1,153 s each on 16 vCPUs (AMD EPYC, Intel Xeon).", "HSE06 single point, 4 runs (168 atoms): 422 to 689 s each on 16 vCPUs (AMD EPYC, Intel Xeon)."]}